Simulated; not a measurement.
{"formula": "TlSnSbO6", "space_group": "P4_2nm", "property": "band gap under pressure", "method": {"name": "r²SCAN, from cells of slightly less and more volume with the shape and atoms relaxed, at 0 K", "program": "dft", "known_error": "In our tests of r²SCAN on nine mostly stiff crystals without moments, the gap's dE/d ln V was on average 1.0 eV from the measured one and its dE/dP 7 meV per GPa, though a soft crystal's error per GPa can be many times that."}, "notes": ["The slopes leave out spin–orbit coupling, which can change them.", "The remaining notes are on the crystal's structure and ground state.", "The gap of an oxide of Zn, Cd, In or tetravalent Sn in r²SCAN is often half the real one."], "values": {"gap_slope_with_pressure_meV_per_GPa": 53.2, "gap_slope_with_log_volume_eV": -9.63, "least_direct_gap_slope_with_log_volume_eV": -9.63, "hydrostatic_bulk_modulus_GPa": 181}, "structure": {"cell": {"a": 4.836, "c": 9.74}, "sites": [["Tl", "2a", 0, 0, 0], ["Sn", "2a", 0, 0, 0.3316], ["Sb", "2a", 0, 0, 0.667], ["O", "4c", 0.1792, 0.1792, 0.5044], ["O", "4c", 0.1986, 0.1986, 0.8164], ["O", "4c", 0.2084, 0.2084, 0.1776]], "relaxed_in": "r²SCAN", "starting_structure": "a calculated one from the Alexandria database"}, "ground_state": {"method": "r²SCAN", "program": "dft", "energy_above_hull_meV_per_atom": 25, "band_gap_eV": 0.7, "band_gap_with_spin_orbit_eV": 0.72, "magnetic_order": "none"}, "notes_on_the_results": {"notes": ["With 2% less and more volume (steps of 0.02 in ln V), and the shape and atoms relaxed, the pressure changes by +3.82 and −3.42 GPa, which is a bulk modulus of 181 GPa. Each 1% of volume changes a by 0.42% and c by 0.16%.", "The r²SCAN gap changes by +199 meV when squeezed and by −186 meV when stretched, so dE/d ln V is −9.63 eV and dE/dP is 53.2 meV per GPa.", "The gap stays direct, so the least direct gap has nearly the same slope."]}, "run_times": {"this_property": ["r²SCAN relaxation in a fixed cell, 5 runs (18 atoms, 192 k-points): from 7 s (3 steps) to 42 s (4 steps) on 16 vCPUs, summing to 95 s.", "r²SCAN single point with band energies, 3 runs (18 atoms, 100 k-points, bands at 22 k-points): 9 to 10 s each on 4 vCPUs (AMD EPYC), summing to 28 s.", "Together these used 27 vCPU-minutes."]}}